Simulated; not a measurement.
{"property": "core-level binding energies and their shifts (XPS)", "surface": "β-Si₃N₄(0001) with 6.0 NH₂ and 6.0 NH per nm²", "species": "SiF2 (silicon difluoride), adsorbed whole. Its Si is bonded to 1 N of the surface.", "structure_from": "r²SCAN+rVV10 in our DFT code relaxed it, after a search with a learned potential. It's the lowest structure found in which the adsorbate stays whole, but the search also met a lower product of a reaction. In that functional it lies at -1.30 eV from the clean slab and the free adsorbate.", "series": ["Core levels after adsorption of SiF2 on the metals, nitrides and oxides that meet in selective deposition, changing the surface"], "slab": "The slab was cut from the bulk crystal, with five atomic planes. Its lowest layers are held at the bulk's places, and their cut bonds are capped with H. Its top was annealed with the learned potential PET-MAD-S 1.6, and r²SCAN+rVV10 then chose among several forms. Here its cell has 46 Si, 69 N, 45 H and 2 F in all, on 1.50 nm², which makes 0.67 of the added species per nm². The crystal's own narrow channels run straight through the slab, to its held back.", "definition": "A binding energy is the energy that takes one electron out of that atom's core shell, with the other electrons relaxed and the nuclei held, as in the main line of an X-ray photoelectron spectrum (XPS). It counts from the clean face's vacuum level, with the substrate's own lines held where they are on the clean face, as spectra are aligned in practice. A measured spectrum counts from the sample's Fermi level, and so lies several eV lower, so it's the distances between the lines here, the substrate's included, that compare with one. A shift is this line less the other, so that a positive one is a higher binding energy. Its initial-state part is the change in the depth of the shell's Kohn–Sham level without a hole, and its final-state part is the rest, which is negative where the hole is better screened. Satellites, multiplets and vibrations are left out.", "method": "Plane-wave PAW DFT in VASP 6.6.1, in r²SCAN, HSE06 and PBEsol, all on that one structure, with a cutoff of 450 eV, real-space projectors, Gaussian smearing of 0.05 eV, the Γ point, and the Coulomb kernel cut off across the vacuum. The PAW files are Si_GW, N_GW, H and F. Each energy is the difference of two self-consistent total energies, with and without the hole (ΔSCF). The hole is spherical and has no spin, and the rest of the core is frozen. The runs have no spin. The electron leaves the slab. Our own classical correction turns the thin slab, with a hole in every cell, into a thick solid with one hole. It treats the hole as a charge in a layered dielectric (after Komsa and Pasquarello, Phys. Rev. Lett. 110, 095505, 2013), whose permittivity is the slab's own answer to a field in r²SCAN. With a hole the bands' fillings are held, with few or no empty bands, so VASP's warnings of too few bands and of their order are expected. The energy is minimised until a step gains under 3 meV, or for at most 16 steps (twice, if those still gain over 30), in PBEsol from the ground state's orbitals, and then in each other functional from the last one's. That aims at the state which grows out of the ground state, though where the hole pulls an empty level down, electrons can drift into it. Charges are Bader's, from critic2, and count the hole's own. They're only a rough guide to a shift, since a hole makes its atom's basin swell, and the border between two atoms of one element moves easily. So a species' gain of Bader electrons overstates what the hole draws from the slab, most of all where its atom is bonded to the surface. A bond here is a distance within about 0.4 Å of the sum of two covalent radii.", "scale": "The calculation gives only differences, so each functional is made to match one measured line of each element, which no shift depends on: Si 2p3/2 at 107.1 eV in SiH4 gas (our estimate from the 107.3 eV that Ozaki et al., 2016 give for Si 2p, which we take for the doublet's centre); F 1s at 694.31 eV in HF gas (as given by Beach, 1985); N 1s at 405.52 eV in NH3 gas (as given by Jana and Herbert, 2023).", "known_errors": "Our lab check was on OH, water and small molecules on oxides, half of them on TiO₂. r²SCAN missed 14 measured shifts between two lines of one element in one sample by 0.30 eV on average, or 11% of their mean size (HSE06 by 0.31 eV and PBEsol by 0.29 eV), and by 1.1 at most, and had the right sign in 14 of the 14 of 0.2 eV or more. It missed 4 distances between lines of unlike elements by 0.34 eV on average, or 0.16% (HSE06 by 0.26 eV and PBEsol by 0.53 eV), and by 0.5 at most. That met our own marks. It had no case like this one, with such a species on this sort of substrate, so these values' errors may be larger. On the molecules by which we chose the PAW files, r²SCAN's shifts differed on average from those of all-electron PySCF, whose whole core relaxes, by 0.18 eV for Si (7%; 6 molecules; 0.11 eV in the final-state part alone), 0.03 eV for F (3%; 8 molecules; 0.01 eV in the final-state part alone) and 0.04 eV for N (1%; 8 molecules; 0.02 eV in the final-state part alone). In tests on a few insulators and semiconductors, a line moved by 0.03 eV on average and 0.16 at most with the holes twice as far apart, at the same coverage (21 holes, in PBEsol); by 0.03 eV on average and 0.10 at most with a thicker slab (9 holes, in PBEsol); by 0.01 eV on average and 0.08 at most with a finer k-mesh (15 holes, in PBEsol); by 0.03 eV on average and 0.13 at most with a cutoff of 600 eV and exact projectors (9 holes, in r²SCAN). Between our thin slabs of one compound, the distance of the substrate's own lines from each other varies by up to about 0.4 eV (0.7 in SrTiO₃). No shift of a surface species from a free molecule was checked against measurements, and such a one also has the error of the face's vacuum level. The lines are for this coverage, and include the field of the species in the other cells. In three PBEsol tests outside metals, a quarter of the coverage moved a line by 0.14 to 0.37 eV, or 14 to 27% of the species' change to the vacuum level. A line also depends on its structure: bonds 0.02 Å shorter moved one molecule's Hf 4f by 0.22 eV.", "substrate": {"about": "Its own lines are of a hole on one atom near the clean slab's middle, which is only 4 Å under its outermost atoms, moved by their initial-state shifts to the mean of that element's atoms there.", "binding_energy_eV": {"Si 2p3/2": {"r²SCAN": 104.67, "HSE06": 104.68, "PBEsol": 104.55}, "N 1s": {"r²SCAN": 400.42, "HSE06": 400.44, "PBEsol": 400.55}}, "standard_deviation_of_those_atoms'_levels_in_r²SCAN_eV": {"Si": 0.05, "N": 0.1}, "electronic_permittivity_in_the_slab's_middle_in_r²SCAN": 4.1, "change_of_the_vacuum_level_from_the_clean_face's_in_r²SCAN_eV": 1.06}, "lines": [{"line": "Si 2p3/2", "atom": "Si1", "which_is": "Si in SiF2, bonded to 2 F, and to N of the surface", "atoms_like_it_with_itself": 1, "bond_lengths_ang": {"F": [1.64, 1.66], "surface N": [1.97]}, "height_over_the_clean_face's_outermost_heavy_atom_ang": 1.7, "binding_energy_eV": {"r²SCAN": 105.38, "HSE06": 105.47, "PBEsol": 105.35}, "shifts": [{"from": "the substrate's own line", "eV": {"r²SCAN": 0.71, "HSE06": 0.8, "PBEsol": 0.8}, "initial-state_part_in_r²SCAN_eV": -0.15, "final-state_part_in_r²SCAN_eV": 0.86}, {"from": "free SiF2's Si bonded to 2 F", "eV": {"r²SCAN": -4.82, "HSE06": -4.88, "PBEsol": -4.83}, "initial-state_part_in_r²SCAN_eV": -2.72, "final-state_part_in_r²SCAN_eV": -2.1}], "in_r²SCAN": {"bader_charge_without_and_with_the_hole_e": [1.71, 2.06], "species'_gain_of_bader_electrons_with_the_hole": 0.36, "correction_for_the_hole's_images_already_included_eV": 2.31}}, {"line": "F 1s", "atom": "F2", "which_is": "F in SiF2, bonded to Si", "atoms_like_it_with_itself": 2, "bond_lengths_ang": {"Si": [1.64]}, "height_over_the_clean_face's_outermost_heavy_atom_ang": 2.5, "binding_energy_eV": {"r²SCAN": 689.29, "HSE06": 689.18, "PBEsol": 689.27}, "shifts": [{"from": "free SiF2's F bonded to Si", "eV": {"r²SCAN": -3.93, "HSE06": -3.94, "PBEsol": -3.94}, "initial-state_part_in_r²SCAN_eV": -2.65, "final-state_part_in_r²SCAN_eV": -1.28}], "in_r²SCAN": {"bader_charge_without_and_with_the_hole_e": [-0.88, -0.05], "species'_gain_of_bader_electrons_with_the_hole": 0.13, "range_of_the_like_atoms'_initial-state_shifts_from_this_one_eV": [0.0, 0.17], "correction_for_the_hole's_images_already_included_eV": 2.41}}, {"line": "N 1s", "atom": "N3", "which_is": "surface N bonded to 2 H and Si, and to Si of the species", "atoms_like_it_with_itself": 1, "bond_lengths_ang": {"H": [1.02, 1.03], "Si": [1.8], "species Si": [1.97]}, "hydrogen_bonds": ["donated to N, 1.96 Å from the H"], "height_over_the_clean_face's_outermost_heavy_atom_ang": 0.0, "binding_energy_eV": {"r²SCAN": 403.01, "HSE06": 403.04, "PBEsol": 402.96}, "shifts": [{"from": "the substrate's own line", "eV": {"r²SCAN": 2.59, "HSE06": 2.6, "PBEsol": 2.41}, "initial-state_part_in_r²SCAN_eV": 1.9, "final-state_part_in_r²SCAN_eV": 0.69}], "in_r²SCAN": {"bader_charge_without_and_with_the_hole_e": [-1.73, -1.53], "correction_for_the_hole's_images_already_included_eV": 2.12}}], "agreement_of_the_functionals": {"shifts_whose_sign_they_agree_on": 4, "shifts_whose_sign_they_disagree_on": 0, "their_mean_span": "0.09 eV, or 3% of the shifts' mean size"}, "clean_face's_top_atoms'_binding_energies_in_r²SCAN_eV": ["N bonded to 2 H and Si, 0.0 Å deep: 402.16", "Si bonded to 4 N, 1.4 Å deep: 104.83", "N bonded to H and 2 Si, 1.5 Å deep: 400.95", "N bonded to 3 Si, 1.2 Å deep: 400.59", "Si bonded to 4 N, 2.9 Å deep: 104.71", "N bonded to 3 Si, 2.9 Å deep: 400.64"], "structure": {"about": "In Å, with z along the outward normal. The atoms with lines are numbered, and the rest of the species and the slab's nearest atoms follow.", "cell_ang": [[13.158, 0.0, 0.0], [-6.579, 11.395, 0.0], [0.0, 0.0, 21.0]], "atoms": ["Si1 0.00 0.00 0.00", "F2 -1.37 -0.40 0.81", "N3 -0.83 -0.54 -1.71", "F 0.79 -1.45 0.13", "H -1.28 -1.43 -1.51", "H -1.59 0.11 -1.93", "Si 0.17 -0.65 -3.20", "H 2.73 -1.08 -0.90", "H 1.08 -3.78 -0.87", "N 1.14 0.75 -3.22", "N 1.19 -2.00 -3.02", "H 0.81 2.31 -1.42", "N -3.03 0.45 -3.21", "H -3.54 -0.18 -2.58", "N -0.80 -0.58 -4.62", "H -1.71 -3.36 -2.38", "H 1.87 0.74 -2.50", "N 3.29 -0.87 -1.72", "N -1.16 -3.39 -3.23", "Si -2.52 -0.41 -4.61", "N 1.06 -4.37 -1.70"]}, "run_times": ["the ground state of a slab in VASP, in PBEsol and then r²SCAN and then HSE06, with its answer to a field (162 atoms): 1,467 s on 16 vCPUs (AMD EPYC).", "a core hole of a slab in VASP, in PBEsol and then r²SCAN and then HSE06, 3 runs (162 atoms): 730 to 1,266 s each on 16 vCPUs (AMD EPYC, Intel Xeon)."]}